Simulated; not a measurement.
{"formula": "ZrNb(PO4)3", "space_group": "R3c", "property": "spin–orbit splittings at the band edges", "method": {"name": "r²SCAN with spin–orbit coupling", "program": "dft", "known_error": "In our tests on 11 semiconductors with no atom heavier than tellurium, r²SCAN's split-off energies were typically 5% under the measured ones (in Carrier and Wei, arXiv:cond-mat/0403409), while its gaps are usually too narrow, and its spin splittings have had only one test against measurement (Sakano et al., arXiv:1205.3005)."}, "notes": ["The bands, and so the gap, were made self-consistent with spin–orbit coupling, with no atom moved.", "Coordinates of k are in the reciprocal axes of the conventional cell.", "The remaining notes are on the crystal's structure and ground state.", "In a wide-gap oxide of Ti, V, Nb, Ta, Mo or W, the gap in r²SCAN is typically 0 to 15% below the measured edge of absorption, by our tests."], "values": {"r²SCAN_gap_without_the_coupling_eV": 3.56, "r²SCAN_gap_with_the_coupling_eV": 3.55, "valence_top_at": "Γ", "conduction_bottom_at": "zone-boundary point k = (0, 0.5, 1)", "valence_spin_splitting_meV": 0, "valence_spin_splitting_coefficient_α_eV_Å": "under 0.05", "conduction_spin_splitting_meV": 0, "conduction_spin_splitting_coefficient_α_eV_Å": "under 0.05"}, "structure": {"cell": {"a": 8.811, "c": 22.519}, "sites": [["Zr", "6a", 0, 0, -0.0022], ["Nb", "6a", 0, 0, 0.2159], ["P", "18b", 0.0584, 0.3805, 0.2749], ["O", "18b", 0.0201, 0.1954, 0.5537], ["O", "18b", 0.0463, 0.2002, 0.2653], ["O", "18b", 0.1418, 0.458, 0.6182], ["O", "18b", 0.1755, 0.4663, 0.3299]], "relaxed_in": "r²SCAN", "starting_structure": "a calculated one from the Materials Project"}, "ground_state": {"method": "r²SCAN", "program": "dft", "energy_above_hull_meV_per_atom": 0, "magnetic_order": "none"}, "notes_on_the_results": {"notes": ["Without the coupling, neither edge is a threefold level that lies clear of the other bands, so no split-off energy is given.", "Spins at the valence edge: the band's two branches lie within 1 meV of each other. Near Γ they have no splitting that is linear in k, or one with a coefficient under 0.05 eV Å.", "Spins at the conduction edge: the band's two branches lie within 1 meV of each other. Near the zone-boundary point k = (0, 0.5, 1) they have no splitting that is linear in k, or one with a coefficient under 0.05 eV Å. The fit gives about 0.038, which is too small to be resolved here."]}, "run_times": {"this_property": ["r²SCAN+SOC single point with band energies (34 atoms, 25 k-points, with a search for the band edges over many further k-points): 94 s on 16 vCPUs (AMD EPYC)."]}}